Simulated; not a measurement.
{"formula": "K2CdCl4", "space_group": "Pbam", "property": "spin–orbit splittings at the band edges", "method": {"name": "r²SCAN with spin–orbit coupling", "program": "dft", "known_error": "In our tests on 11 semiconductors with no atom heavier than tellurium, r²SCAN's split-off energies were typically 5% under the measured ones (in Carrier and Wei, arXiv:cond-mat/0403409), while its gaps are usually too narrow, and its spin splittings have had only one test against measurement (Sakano et al., arXiv:1205.3005)."}, "notes": ["The bands, and so the gap, were made self-consistent with spin–orbit coupling, with no atom moved.", "The crystal has an inversion, which with time reversal keeps every level twofold, so no band's spins are split.", "Coordinates of k are in the reciprocal axes of the conventional cell.", "The remaining notes are on the crystal's structure and ground state.", "The gap of a halide in r²SCAN+rVV10 is typically 25 to 35% too narrow, by our tests."], "caution": "The crystal's structure or ground state is in some doubt; see the notes after the results.", "structure": {"cell": {"a": 7.66, "b": 12.154, "c": 4.148}, "sites": [["K", "4g", 0.0826, 0.3217, 0], ["Cd", "2b", 0, 0, 0.5], ["Cl", "4g", 0.2182, 0.054, 0], ["Cl", "4h", 0.1265, 0.807, 0.5]], "relaxed_in": "r²SCAN+rVV10", "starting_structure": "a guess, made by putting other elements into another crystal's structure, and relaxing or resizing it with learned potentials"}, "values": {"r²SCAN_gap_without_the_coupling_eV": 4.33, "r²SCAN_gap_with_the_coupling_eV": 4.33, "valence_top_at": "zone-boundary point k = (0, 0, 0.5)", "conduction_bottom_at": "Γ", "valence_spin_splitting_meV": 0, "valence_spin_splitting_coefficient_α_eV_Å": 0, "conduction_spin_splitting_meV": 0, "conduction_spin_splitting_coefficient_α_eV_Å": 0}, "ground_state": {"method": "r²SCAN+rVV10", "program": "dft", "energy_above_hull_meV_per_atom": 13, "magnetic_order": "none"}, "notes_on_the_results": {"notes": ["Without the coupling, neither edge is a threefold level that lies clear of the other bands, so no split-off energy is given.", "The remaining notes are on the crystal's structure and ground state.", "Learned potentials relaxed some other structures of this formula and put them higher, and DFT didn't calculate them, so one may still be lower."]}, "run_times": {"this_property": ["r²SCAN single point, 2 runs (14 atoms): 13 s (135 k-points) and 23 s (30 k-points) on 4 vCPUs.", "r²SCAN single point with band energies (14 atoms, 30 k-points, bands at 67 k-points): 8 s on 16 vCPUs (AMD EPYC).", "r²SCAN single point with band energies (14 atoms, 30 k-points, bands at 9 k-points): 8 s on 4 vCPUs (AMD EPYC).", "r²SCAN+SOC single point with band energies (14 atoms, 30 k-points, with a search for the band edges over many further k-points): 19 s on 16 vCPUs (Intel Xeon).", "Together these used 10 vCPU-minutes."]}}